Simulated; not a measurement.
{"formula": "Cs4La3PaS8", "space_group": "R-3m", "property": "relaxed structure and formation energy", "method": {"name": "r²SCAN+rVV10", "program": "dft", "known_error": "On compounds of Pa to Cm in our tests, with or without rVV10, it missed over 50 measured formation enthalpies by 0.07 to 0.08 eV per atom and 147 volumes by 2.2% on average. Its competing phases and elements may have used any of our builds. Put on one zero, their energies agreed within 0.13 meV per atom in nine of ten, but about one magnetic run in fifty ended in another state."}, "notes": ["A learned potential took the relaxation's first steps, and DFT finished it. No distortion of lower symmetry was looked for, except any that an order of spins or orbitals brings, so the crystal may be unstable against one.", "The values with spin–orbit coupling rest on a further run, with no atom moved and the spins started along c. All the others leave it out. With Pa to Cm we haven't tested the coupling's effect on the formation energy against measurement, and it can differ much between functionals and between programs.", "The hull is built from a list of measured and predicted phases of these elements, in the same method. Most of those were relaxed by a learned potential and then loosely by DFT, which in a few left the potential's cell as it was.", "In our tests the cohesive energies of Th to Cm missed by up to 1 eV per atom.", "The states at the Fermi level are averaged over about 0.1 eV.", "A label such as Cs1 counts that element's sites, in the structure's order.", "The formation energy is relative to bcc Cs, double hcp La, tetragonal Pa and orthorhombic S₈.", "Our list of phases has no other structure of this formula, so none was compared.", "Few compounds of Pa have been made, so a missing competing phase is likelier than usual.", "A partly filled 5f shell has several states in r²SCAN, and a calculation can end in one that is up to 0.1 eV per atom above the lowest, with another gap and another ranking of the magnetic orders.", "The moments on protactinium are the spins alone, without the orbital moment, which opposes the spin and is usually as large or larger. The real moments on protactinium, and their order, may be quite different, or they may vanish.", "Protactinium has no stable isotope, so this crystal is radioactive.", "r²SCAN+rVV10 can give a metal moments that are too large, or that the real one lacks, and can choose the wrong order."], "caution": "Some of these results are doubtful; see the notes after them.", "structure": {"cell": {"a": 8.507, "c": 24.097}, "sites": [["Cs", "3a", 0, 0, 0], ["Cs", "9e", 0.5, 0, 0], ["La", "9d", 0.5, 0, 0.5], ["Pa", "3b", 0, 0, 0.5], ["S", "6c", 0, 0, 0.2306], ["S", "18h", 0.1599, 0.8401, 0.5626]], "relaxed_in": "r²SCAN+rVV10", "before_relaxation": {"source": "a calculated one from the Alexandria database", "space_group": "R-3m", "cell": {"a": 8.581, "c": 24.253}, "sites": [["Cs", "3a", 0, 0, 0], ["Cs", "9e", 0.5, 0, 0], ["La", "9d", 0.5, 0, 0.5], ["Pa", "3b", 0, 0, 0.5], ["S", "6c", 0, 0, 0.2296], ["S", "18h", 0.1595, 0.8405, 0.5616]]}}, "values": {"formation_energy_eV_per_atom": -2.065, "energy_above_hull_meV_per_atom": 19, "cohesive_energy_eV_per_atom": 5.02, "band_gap_eV": 0.0, "states_at_fermi_level_per_eV_per_atom": 0.48, "unenhanced_sommerfeld_coefficient_mJ_per_K2_per_mol_of_atoms": 1.14, "density_g_per_cm3": 4.74, "volume_Å3_per_atom": 31.46, "magnetic_order": "antiferromagnetic", "kind_of_order_is_decided_in_this_method": false, "net_moment_μB_per_formula_unit": 0.0, "formation_energy_with_spin_orbit_eV_per_atom": -2.065, "band_gap_with_spin_orbit_eV": 0.0, "states_at_fermi_level_with_spin_orbit_per_eV_per_atom": 0.46, "dimensions_of_bonding": 3, "is_polar": false, "nearest_neighbours_Å": {"Pa–S": 2.8, "La–S": 2.9, "Cs–S": 3.48}, "neighbours": {"Cs1": "6 S at 3.58 Å [CsS₆ octahedron, angles 76 to 104°]", "Cs2": "6 S (4 at 3.48 and 2 at 3.49 Å)", "La": "6 S (2 at 2.90 and 4 at 2.93 Å) [LaS₆ octahedron, angles 82 to 98°]", "Pa": "6 S at 2.80 Å [PaS₆ octahedron, angles 86 to 94°]", "S1": "3 La at 2.90 Å and 3 Cs at 3.49 Å", "S2": "1 Pa at 2.80 Å, 2 La at 2.93 Å and 3 Cs (2 at 3.48 and 1 at 3.58 Å)"}, "lowest_mixture_of_other_formulas": [{"formula": "CsLaS2", "space_group": "P6_3/mmc", "share_of_atoms": 0.75, "formation_energy_eV_per_atom": -2.196, "structure_is_by_analogy": true}, {"formula": "Cs2PaS3", "space_group": "C2/m", "share_of_atoms": 0.188, "formation_energy_eV_per_atom": -1.747, "structure_is_by_analogy": true}, {"formula": "PaS", "space_group": "Fm-3m", "share_of_atoms": 0.062, "formation_energy_eV_per_atom": -1.753, "structure_is_by_analogy": true}], "energy_above_that_mixture_meV_per_atom": 19}, "notes_on_the_results": {"notes": ["Through its 6 S, La shares edges with 4 La and 2 Pa. Through its 6 S, Pa shares edges with 6 La. That count leaves out Cs.", "The magnetic order is undecided, since the lowest states are too close to rank with confidence.", "Its Fermi level lies about 0.3 eV above a gap of about 0.3 eV, with 2 electrons between them for every 32 atoms. r²SCAN puts the filled 5f levels of protactinium too high and the empty ones too low, which can close a gap."]}, "run_times": {"relaxation_and_ground_state": ["The learned potential PET-MAD, first guess at the structure, which DFT may not use (16 atoms): 10 s on 4 vCPUs (AMD EPYC).", "r²SCAN+rVV10 single point, 3 runs (16 atoms): from 28 s (4×4×4 k-mesh, light settings) to 35 s (25 k-points, spin-polarised) on 4 vCPUs (Intel Xeon), summing to 91 s.", "r²SCAN+rVV10 single point, 11 runs (spin-polarised): from 7 s (32 atoms, 16 k-points, light settings) to 59 s (32 atoms, 256 k-points) on 16 vCPUs, summing to 4.5 min.", "r²SCAN+rVV10 relaxation (16 atoms, 108 k-points, spin-polarised, 4 steps): 13 s on 16 vCPUs (AMD EPYC).", "r²SCAN+rVV10 single point (32 atoms, 16 k-points, spin-polarised, light settings): 14 s on 16 vCPUs (AMD EPYC).", "r²SCAN+rVV10 single point with band energies (32 atoms, 256 k-points, bands at 35 k-points, spin-polarised): 2.6 min on 16 vCPUs (Intel Xeon).", "r²SCAN+rVV10 single point with density of states (32 atoms, 25 k-points, 200-point k-mesh for the density of states, spin-polarised): 20 s on 16 vCPUs (AMD EPYC).", "r²SCAN+rVV10+SOC single point with density of states (32 atoms, 25 k-points, 200-point k-mesh for the density of states): 3.5 min on 16 vCPUs (Intel Xeon).", "Together these used 3.2 vCPU-hours."]}}